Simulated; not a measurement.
{"material": "amorphous SiO₂/largely crystalline HfO₂ with an oxide layer of 75% P and 25% Li", "family": "dipole layers between amorphous silica and largely crystalline hafnia", "design": {"dopant": "Li", "codopant": "P", "share": 75}, "added_cations_1e14_per_cm2": {"Li": 1.81, "P": 5.44}, "method": "Learned potentials made this structure. NEP89 quenched the two films, and PET-MAD relaxed them, and then, with every mass set to 25 u, melted the middle of the stack at 5000 K, held it at 3200 K for 4.5 ps, cooled it to 1400 K in 9 ps and then to 100 K, and relaxed it. r²SCAN at 500 eV (PAW, Γ point, dipole correction) then relaxed it for up to 12 steps, towards 0.12 eV/Å. Atoms tagged 0 stayed where the potentials put them, and those tagged 2 moved as one body. The undoped stacks' and crystalline oxides' values were calculated beforehand in the DFT code, with the same PAW files. A threshold shift is the vacuum step of a blank, which is the same stack with a layer of HfO₂, less this stack's. In trials with P alone, no chain of bonds joined the silica to the hafnia in 3 of 16 cells. The shift of such a cell is that of two separate faces with the oxide between them, and not of a bonded gate stack.", "check_against_measurements": "This method missed its check: for six elements, differences between mean shifts were 0.32 V off, where 0.25 was allowed and predicting no change gives 0.44. That supports a large change's direction, and not its size. The other quantities are unchecked. No measured shift was compared for Li. No measured shift was compared for P.", "limits": "There is no silicon channel, gate metal or fixed charge, and the layer was put at the interface by hand. The potentials have no explicit long-range electrostatics. PET-MAD's energies favour large dipoles more than r²SCAN's do, so it probably exaggerates differences between layers. The slab's free faces can set its gap. The melt's height is fixed by an assumed volume for each oxide, which the added thickness mostly repeats.", "note": "This is one small glass. Its step scatters from glass to glass by 0.6 to 1.2 V, depending on the layer, so only the mean of many is a prediction. A state's shares are as the DFT code divides it among the atoms, and another division would give other shares.", "zero_of_the_shifts": "The blank only adds HfO₂ to HfO₂, which should shift nothing, yet its vacuum step lies 0.26 ± 0.05 V from that of the stack with no layer, for an unknown cause. So the zero of these shifts is unsure by about that much, and those from the blank were mostly more negative than the measured ones.", "threshold_shift_of_all_cells_V": {"mean": -0.681, "standard_error": 0.123, "cells": 127, "mean_from_the_stack_with_no_layer": -0.417}, "r2SCAN": {"vacuum_step_hafnia_less_silica_eV": -2.293, "slab_gap_eV": 3.377, "highest_filled_state_shares": {"Si": 0.0, "O": 0.95, "Hf": 0.01, "P": 0.02, "Li": 0.02}, "lowest_empty_state_shares": {"Si": 0.0, "O": 0.4, "Hf": 0.6, "P": 0.0, "Li": 0.0}, "threshold_shift_V": 1.441, "largest_force_left_eV_per_angstrom": 0.081, "dopants": {"Li": {"effective_coordination_number": 2.49, "oxygen_bond_angstrom": 1.947, "share_of_its_oxygens_on_Si": 0.33, "share_of_its_oxygens_on_Hf": 0.17}, "P": {"effective_coordination_number": 3.74, "oxygen_bond_angstrom": 1.536, "share_of_its_oxygens_on_Si": 0.0, "share_of_its_oxygens_on_Hf": 0.57}}, "Si_O_Si_bridges": 48, "oxygens_on_one_Si": 0, "O_O_bonds": 0}, "structure_from_the_learned_potentials": {"cell_angstrom": [10.5, 10.5, 30.0], "elements": "Si O Si O O O O O O Si O O O O Si Si O Si O Si O O O O Si O Si Si O O Si O O Si Si Si O O O Si O Si O O O Si Si Si Si O O O O O O O O O O O Si Si O O Si O O Si O O O O O O O Hf Hf O O Hf O O O Hf O O Hf O Hf O O Hf O Hf O O Hf Hf O O Hf O O Hf O O O O Hf Hf Hf O O O O O Hf O Hf O O O O O O O O Hf Hf O O O Hf Hf Hf O O O O O O Hf Hf O O P O O P O O P P O O O O P O Li O O O P O O Li O", "tags": "000101000011010100011110011110011111011001010010000110010001110111100011112121111121212121212111112212112121222211122122222112111221221212221222111111111111111111111111", "positions_angstrom": [[9.522, 5.212, 6.609], [1.116, 10.161, 7.82], [8.882, 2.516, 6.603], [6.799, 6.642, 18.745], [2.77, 6.05, 5.777], [8.211, 2.954, 12.592], [8.828, 3.955, 5.826], [6.67, 3.954, 9.175], [2.35, 8.626, 5.895], [1.227, 9.735, 6.23], [0.419, 7.55, 12.651], [9.137, 5.52, 12.69], [7.623, 1.512, 6.336], [4.559, 8.294, 10.254], [9.323, 7.994, 6.549], [3.39, 4.425, 9.352], [2.025, 3.406, 5.514], [4.542, 7.228, 9.06], [2.175, 1.933, 7.565], [2.674, 0.418, 11.348], [8.585, 1.203, 10.684], [0.767, 1.883, 9.708], [2.361, 1.946, 11.759], [5.944, 7.46, 8.241], [6.15, 8.318, 6.861], [4.077, 10.331, 11.883], [9.412, 7.07, 12.219], [10.274, 8.034, 9.612], [2.784, 0.315, 9.714], [8.635, 5.38, 7.977], [1.447, 2.0, 6.108], [7.39, 9.372, 10.661], [6.202, 2.106, 11.108], [7.227, 9.22, 12.284], [9.236, 4.059, 11.945], [1.331, 2.879, 10.904], [1.71, 0.561, 5.387], [4.276, 3.114, 9.663], [5.781, 8.549, 12.6], [3.375, 7.465, 6.345], [9.518, 6.581, 5.767], [7.56, 1.637, 11.88], [7.717, 8.217, 6.441], [4.256, 5.758, 9.698], [3.365, 7.484, 7.971], [2.111, 4.739, 6.491], [1.567, 8.282, 11.772], [8.258, 4.146, 8.952], [6.875, 0.624, 7.502], [3.033, 4.495, 7.786], [9.944, 7.774, 8.055], [7.341, 0.293, 12.801], [0.224, 3.432, 11.935], [5.924, 9.937, 6.954], [8.842, 2.826, 8.2], [9.918, 9.58, 9.945], [4.935, 7.755, 5.89], [0.576, 4.932, 6.989], [10.242, 9.147, 5.861], [1.502, 9.907, 11.867], [8.487, 10.298, 9.897], [5.804, 2.656, 9.632], [5.98, 1.523, 8.494], [9.349, 7.102, 10.582], [4.398, 8.741, 11.794], [8.904, 4.321, 10.392], [8.349, 8.16, 12.812], [1.67, 0.915, 8.718], [10.326, 1.927, 6.231], [8.086, 10.448, 8.347], [2.064, 4.192, 10.26], [3.071, 7.917, 12.333], [6.505, 1.017, 19.083], [6.463, 7.675, 16.277], [1.449, 4.64, 24.608], [1.544, 10.226, 19.24], [8.454, 6.085, 23.078], [10.283, 0.792, 19.16], [6.745, 9.024, 18.455], [10.23, 7.674, 20.456], [8.403, 2.01, 17.82], [1.442, 1.112, 21.002], [6.697, 2.25, 22.602], [10.206, 2.314, 20.479], [1.442, 2.197, 24.546], [3.116, 6.067, 19.076], [3.198, 3.493, 24.185], [1.439, 6.319, 20.929], [6.699, 3.5, 24.189], [10.124, 2.809, 16.083], [4.952, 9.891, 24.605], [3.241, 2.424, 20.555], [10.196, 7.492, 22.587], [3.201, 7.608, 20.467], [8.4, 1.153, 20.864], [1.392, 8.825, 20.744], [8.349, 0.186, 18.859], [4.806, 10.346, 19.142], [6.702, 10.219, 22.792], [8.455, 9.897, 24.603], [6.654, 2.496, 20.497], [3.202, 4.964, 22.793], [3.846, 4.034, 15.717], [6.788, 7.86, 20.554], [10.199, 10.219, 22.781], [8.537, 8.935, 20.281], [3.197, 2.242, 22.597], [6.694, 4.014, 19.107], [4.952, 0.834, 23.083], [10.202, 8.746, 24.171], [1.45, 0.831, 23.07], [10.191, 2.246, 22.591], [2.863, 1.951, 16.358], [1.522, 3.574, 20.351], [8.378, 6.382, 20.9], [8.45, 2.204, 24.554], [4.952, 6.082, 23.081], [8.569, 3.635, 20.706], [3.204, 8.745, 24.175], [6.712, 7.498, 22.596], [3.206, 7.491, 22.592], [3.204, 10.215, 22.784], [4.946, 4.643, 24.613], [5.112, 8.92, 20.624], [5.068, 6.386, 20.806], [1.452, 7.449, 24.54], [4.931, 1.127, 20.976], [1.374, 5.058, 19.053], [8.464, 4.997, 19.252], [8.462, 7.454, 24.553], [6.701, 4.97, 22.799], [9.062, 9.863, 17.099], [8.45, 0.838, 23.076], [1.451, 6.077, 23.074], [4.993, 5.1, 19.086], [4.945, 2.2, 24.558], [10.209, 6.127, 19.081], [4.957, 7.45, 24.551], [8.451, 4.648, 24.61], [10.201, 4.964, 22.789], [3.911, 3.384, 18.242], [6.707, 8.747, 24.181], [10.198, 3.494, 24.181], [1.453, 9.891, 24.596], [10.103, 3.571, 18.651], [4.687, 5.495, 15.656], [0.155, 8.635, 18.535], [4.808, 3.667, 20.645], [9.302, 3.121, 17.244], [4.398, 0.09, 17.134], [1.846, 4.156, 17.25], [3.054, 0.3, 16.397], [3.11, 3.376, 16.899], [5.89, 5.16, 14.849], [0.149, 8.047, 16.032], [5.029, 5.593, 17.173], [8.47, 4.457, 17.16], [9.875, 8.564, 17.151], [8.656, 7.512, 17.546], [7.582, 5.023, 15.456], [3.053, 10.195, 15.046], [3.229, 8.941, 19.002], [1.82, 10.404, 17.219], [7.087, 7.752, 17.58], [3.735, 6.547, 15.218], [3.149, 1.015, 19.182], [2.957, 8.199, 14.904], [1.297, 7.845, 10.196]]}, "structure_after_r2SCAN": {"cell_angstrom": [10.5, 10.5, 30.0], "elements": "Si O Si O O O O O O Si O O O O Si Si O Si O Si O O O O Si O Si Si O O Si O O Si Si Si O O O Si O Si O O O Si Si Si Si O O O O O O O O O O O Si Si O O Si O O Si O O O O O O O Hf Hf O O Hf O O O Hf O O Hf O Hf O O Hf O Hf O O Hf Hf O O Hf O O Hf O O O O Hf Hf Hf O O O O O Hf O Hf O O O O O O O O Hf Hf O O O Hf Hf Hf O O O O O O Hf Hf O O P O O P O O P P O O O O P O Li O O O P O O Li O", "tags": "000101000011010100011110011110011111011001010010000110010001110111100011112121111121212121212111112212112121222211122122222112111221221212221222111111111111111111111111", "positions_angstrom": [[9.522, 5.212, 6.609], [1.116, 10.161, 7.82], [8.882, 2.516, 6.603], [6.397, 5.52, 18.124], [2.77, 6.05, 5.777], [8.206, 2.952, 12.644], [8.828, 3.955, 5.826], [6.67, 3.954, 9.175], [2.35, 8.626, 5.895], [1.227, 9.735, 6.23], [0.468, 7.508, 12.613], [9.156, 5.498, 12.684], [7.623, 1.512, 6.336], [4.599, 8.34, 10.21], [9.323, 7.994, 6.549], [3.386, 4.426, 9.354], [2.025, 3.406, 5.514], [4.542, 7.228, 9.06], [2.175, 1.933, 7.565], [2.696, 0.4, 11.326], [8.603, 1.201, 10.701], [0.763, 1.865, 9.716], [2.365, 1.918, 11.763], [5.944, 7.46, 8.241], [6.15, 8.318, 6.861], [4.09, 10.31, 11.885], [9.443, 7.053, 12.228], [10.268, 8.022, 9.61], [2.814, 0.335, 9.695], [8.635, 5.38, 7.977], [1.447, 2.0, 6.108], [7.398, 9.379, 10.662], [6.221, 2.104, 11.102], [7.247, 9.205, 12.278], [9.252, 4.045, 11.94], [1.34, 2.856, 10.906], [1.71, 0.561, 5.387], [4.28, 3.122, 9.666], [5.799, 8.521, 12.582], [3.375, 7.465, 6.345], [9.518, 6.581, 5.767], [7.562, 1.623, 11.88], [7.717, 8.217, 6.441], [4.234, 5.771, 9.717], [3.365, 7.484, 7.971], [2.111, 4.739, 6.491], [1.6, 8.244, 11.717], [8.258, 4.146, 8.952], [6.875, 0.624, 7.502], [3.033, 4.495, 7.786], [9.944, 7.774, 8.055], [7.34, 0.281, 12.81], [0.222, 3.39, 11.944], [5.924, 9.937, 6.954], [8.842, 2.826, 8.2], [9.923, 9.571, 9.953], [4.935, 7.755, 5.89], [0.576, 4.932, 6.989], [10.242, 9.147, 5.861], [1.54, 9.861, 11.811], [8.5, 10.299, 9.894], [5.805, 2.658, 9.628], [5.98, 1.523, 8.494], [9.353, 7.091, 10.59], [4.422, 8.727, 11.76], [8.901, 4.286, 10.399], [8.379, 8.155, 12.809], [1.67, 0.915, 8.718], [10.326, 1.927, 6.231], [8.086, 10.448, 8.347], [2.056, 4.173, 10.258], [3.116, 7.803, 12.202], [6.139, -0.099, 18.487], [6.013, 6.612, 15.677], [1.086, 3.512, 23.994], [1.179, 9.08, 18.611], [8.092, 4.957, 22.464], [9.92, -0.356, 18.552], [6.358, 7.901, 17.869], [9.856, 6.534, 19.829], [8.052, 0.882, 17.244], [1.077, -0.029, 20.39], [6.334, 1.122, 21.988], [9.854, 1.172, 19.858], [1.08, 1.069, 23.932], [2.756, 4.93, 18.482], [2.835, 2.365, 23.57], [1.065, 5.173, 20.315], [6.336, 2.372, 23.575], [9.791, 1.607, 15.483], [4.589, 8.763, 23.991], [2.876, 1.294, 19.945], [9.833, 6.364, 21.973], [2.839, 6.471, 19.855], [8.042, 0.02, 20.257], [1.018, 7.678, 20.111], [7.976, -0.942, 18.248], [4.448, 9.219, 18.56], [6.339, 9.091, 22.178], [8.092, 8.769, 23.989], [6.298, 1.382, 19.882], [2.839, 3.836, 22.179], [3.535, 2.867, 15.096], [6.417, 6.721, 19.937], [9.836, 9.091, 22.167], [8.172, 7.798, 19.676], [2.834, 1.114, 21.983], [6.334, 2.892, 18.496], [4.59, -0.294, 22.469], [9.839, 7.618, 23.557], [1.087, -0.297, 22.456], [9.828, 1.118, 21.977], [2.46, 0.842, 15.788], [1.167, 2.438, 19.73], [8.008, 5.241, 20.272], [8.088, 1.076, 23.94], [4.59, 4.954, 22.467], [8.225, 2.502, 20.066], [2.841, 7.617, 23.561], [6.35, 6.37, 21.982], [2.843, 6.363, 21.978], [2.841, 9.087, 22.17], [4.583, 3.515, 23.999], [4.741, 7.781, 20.038], [4.707, 5.244, 20.203], [1.089, 6.321, 23.926], [4.567, -0.008, 20.37], [1.015, 3.923, 18.433], [8.103, 3.854, 18.597], [8.099, 6.326, 23.939], [6.338, 3.842, 22.185], [8.657, 8.74, 16.488], [8.087, -0.29, 22.462], [1.088, 4.949, 22.46], [4.626, 3.966, 18.466], [4.582, 1.072, 23.944], [9.852, 4.99, 18.453], [4.594, 6.322, 23.937], [8.088, 3.52, 23.996], [9.838, 3.836, 22.175], [3.534, 2.258, 17.636], [6.344, 7.619, 23.567], [9.835, 2.366, 23.566], [1.09, 8.763, 23.981], [9.777, 2.426, 18.029], [4.422, 4.303, 15.02], [-0.237, 7.494, 17.894], [4.449, 2.528, 20.03], [8.972, 1.96, 16.633], [4.053, -0.981, 16.563], [1.504, 3.083, 16.602], [2.719, -0.794, 15.814], [2.755, 2.271, 16.28], [5.66, 3.904, 14.302], [-0.308, 6.92, 15.381], [4.663, 4.451, 16.553], [8.146, 3.293, 16.515], [9.457, 7.435, 16.522], [8.236, 6.388, 16.931], [7.417, 3.614, 14.611], [2.778, 9.139, 14.454], [2.878, 7.803, 18.395], [1.487, 9.254, 16.602], [6.671, 6.637, 16.965], [3.52, 5.352, 14.488], [2.778, -0.127, 18.592], [3.053, 7.138, 14.178], [1.3, 7.819, 10.15]]}, "run_times": ["melt and quench of 2 cells with the learned potential PET-MAD, 64 runs (168 atoms): 2,181 to 4,657 s each on 4 vCPUs (AMD EPYC, Intel Xeon).", "r²SCAN relaxation, 128 runs (168 atoms): 106 to 568 s each on 16 vCPUs (AMD EPYC, Intel Xeon).", "HSE06 single point, 4 runs (168 atoms): 390 to 736 s each on 16 vCPUs (AMD EPYC, Intel Xeon)."]}